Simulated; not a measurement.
{"formula": "C8H24N6NiO4", "space_group": "P-1", "property": "magnetic ground state among collinear orders", "method": {"name": "r²SCAN+rVV10", "program": "dft", "known_error": "On insulators without a U in our tests, it told rightly whether a magnet has a net moment or is an antiferromagnet in 124 of 135, missed measured ordered moments by 0.4 μB on average, and gave an order to 9 of 22 that really have none. Its competing phases and elements may have used any of our builds. Put on one zero, their energies agreed within 0.13 meV per atom in nine of ten, but about one magnetic run in fifty ended in another state."}, "notes": ["The moments are spins alone, and a site's is that within a sphere whose radius is about 0.4 of its atom's shortest bond.", "A label such as N3 counts that element's sites, in the structure's order.", "Without a U, the gap in r²SCAN+rVV10 of a compound with moments on an open d shell can be several times too narrow."], "caution": "Some of these results are doubtful; see the notes after them.", "structure": {"cell": {"a": 6.325, "b": 6.824, "c": 8.952, "alpha": 70.84, "beta": 85.11, "gamma": 67.92}, "sites": [["N", "2i", 0.1125, 0.6673, 0.1401], ["N", "2i", 0.2139, 0.9534, 0.8055], ["N", "2i", 0.2547, 0.0385, 0.1098], ["H", "2i", 0.0292, 0.8448, 0.3801], ["H", "2i", 0.0253, 0.4863, 0.3654], ["H", "2i", 0.1353, 0.5521, 0.0855], ["H", "2i", 0.0858, 0.7541, 0.737], ["H", "2i", 0.198, 0.3585, 0.7827], ["H", "2i", 0.2433, 0.1759, 0.5805], ["H", "2i", 0.2665, 0.6405, 0.1863], ["H", "2i", 0.3262, 0.6077, 0.8686], ["H", "2i", 0.3344, 0.8557, 0.5136], ["H", "2i", 0.3707, 0.9439, 0.8361], ["H", "2i", 0.4491, 0.5655, 0.6118], ["H", "2i", 0.4309, 0.2581, 0.3497], ["Ni", "1a", 0, 0, 0], ["C", "2i", 0.0476, 0.3574, 0.7324], ["C", "2i", 0.1186, 0.1603, 0.6718], ["C", "2i", 0.2525, 0.752, 0.7633], ["C", "2i", 0.4093, 0.7286, 0.6261], ["O", "2i", 0.2788, 0.2217, 0.0756], ["O", "2i", 0.3894, 0.8773, 0.2136]], "relaxed_in": "r²SCAN+rVV10", "starting_structure": "a measured one from the Crystallography Open Database"}, "values": {"magnetic_order": "ferromagnetic", "kind_of_order_is_decided_in_this_method": false, "net_moment_μB_per_formula_unit": 2.0, "magnetisation_T": 0.069, "site_moments_μB": {"N3": 0.04, "Ni": 1.56}, "list_of_orders": [{"order": "spins opposed in all of the Ni–Ni pairs at 6.32 Å, all at 6.82 Å and none at 8.95 Å", "energy_meV_per_magnetic_atom": -0.4}, {"order": "spins opposed in all of the Ni–Ni pairs at 6.32 Å, all at 6.82 Å and all at 8.95 Å", "energy_meV_per_magnetic_atom": -0.4}, {"order": "spins opposed in all of the Ni–Ni pairs at 6.32 Å, none at 6.82 Å and none at 8.95 Å", "energy_meV_per_magnetic_atom": -0.3}, {"order": "spins opposed in all of the Ni–Ni pairs at 6.32 Å, none at 6.82 Å and all at 8.95 Å", "energy_meV_per_magnetic_atom": -0.3}, {"order": "parallel spins", "energy_meV_per_magnetic_atom": 0}]}, "ground_state": {"method": "r²SCAN+rVV10", "program": "dft", "energy_above_hull_meV_per_atom": 228}, "notes_on_the_results": {"notes": ["By their coarse meshes of k-points, the list's energies can be several meV off.", "The lowest orders that were compared lie within 1 meV per magnetic atom of each other, so in this method the crystal would order only below about 10 K, if at all, unless other pairs of spins couple more strongly.", "Its volume ends 7% smaller than in the measured structure from which it began. The calculation leaves out thermal and zero-point expansion.", "The magnetic order is undecided, since the lowest states are too close to rank with confidence. One of them has opposed spins and no net moment, and the values are for another.", "No state is clearly lower than this one, of those found from nine collinear starts. The list's distances and energies, per Ni, are from rougher runs with fewer k-points, on the structure relaxed from parallel spins. With the full k-points, and relaxed only where that promised a gain, the best other state lies 0.4 meV per Ni lower. That is so slight that parallel spins are shown by convention. The gap depends on the order: in r²SCAN+rVV10 and on the same k-points, another state, with opposed spins and no net moment, has a gap that is 0.16 eV wider. The list leaves out further states, from −0.1 up.", "Removing the spin costs 1.6 eV with no atom moved, so that wasn't relaxed."]}}